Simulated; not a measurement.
{"formula": "W2IrB2", "space_group": "P4/mbm", "property": "relaxed structure and formation energy", "method": {"name": "r²SCAN", "program": "our DFT code", "known_error": "On alloys and other crystals with few anions or none in our tests, it missed measured formation enthalpies by 0.05 eV per atom and volumes by 1.5% on average. Its competing phases and elements may have used any of our builds. Put on one zero, their energies agreed within 0.13 meV per atom in nine of ten, but about one magnetic run in fifty ended in another state."}, "notes": ["A learned potential took the relaxation's first steps, and DFT finished it. No distortion of lower symmetry was looked for, except any that an order of spins or orbitals brings, so the crystal may be unstable against one.", "The values with spin–orbit coupling rest on a further run, with no atom moved. All the others leave it out. In our tests on six compounds, our DFT code and VASP differed by 0.01 eV per atom on average in the coupling's effect on the formation energy.", "The hull is built from a list of measured and predicted phases of these elements, in the same method. Most of those were relaxed by a learned potential and then loosely by DFT, which in a few left the potential's cell as it was.", "In our tests the cohesive energies of 22 transition metals missed by 0.4 eV per atom on average, and a compound carries its elements' errors in proportion.", "The states at the Fermi level are averaged over about 0.1 eV.", "The formation energy is relative to bcc W, fcc Ir and α-rhombohedral B."], "structure": {"cell": {"a": 5.52, "c": 3.709}, "sites": [["W", "4g", 0.1691, 0.6691, 0], ["Ir", "2b", 0, 0, 0.5], ["B", "4h", 0.3847, 0.8847, 0.5]], "relaxed_in": "r²SCAN", "before_relaxation": {"source": "a calculated one from the Alexandria database", "space_group": "P4/mbm", "cell": {"a": 5.559, "c": 3.729}, "sites": [["W", "4g", 0.1694, 0.6694, 0], ["Ir", "2b", 0, 0, 0.5], ["B", "4h", 0.3846, 0.8846, 0.5]]}}, "values": {"formation_energy_eV_per_atom": -0.313, "energy_above_hull_meV_per_atom": 64, "cohesive_energy_eV_per_atom": 7.4, "band_gap_eV": 0.0, "states_at_fermi_level_per_eV_per_atom": 0.29, "unenhanced_sommerfeld_coefficient_mJ_per_K2_per_mol_of_atoms": 0.68, "density_g_per_cm3": 17.09, "volume_Å3_per_atom": 11.3, "magnetic_order": "none", "formation_energy_with_spin_orbit_eV_per_atom": -0.297, "band_gap_with_spin_orbit_eV": 0.0, "states_at_fermi_level_with_spin_orbit_per_eV_per_atom": 0.29, "dimensions_of_bonding": 3, "is_polar": false, "nearest_neighbours_Å": {"B–B": 1.8, "Ir–B": 2.22, "W–B": 2.45}, "neighbours": {"W": "6 B (4 at 2.45 and 2 at 2.50 Å), 5 W (1 at 2.64 and 4 at 2.90 Å) and 4 Ir at 2.77 Å", "Ir": "4 B at 2.22 Å and 8 W at 2.77 Å", "B": "1 B at 1.80 Å, 2 Ir at 2.22 Å and 6 W (4 at 2.45 and 2 at 2.50 Å)"}, "shortest_distances_of_other_pairs_Å": {"Ir–Ir": 3.71}, "lowest_mixture_of_other_formulas": [{"formula": "WB", "space_group": "I4_1/amd", "share_of_atoms": 0.633, "formation_energy_eV_per_atom": -0.379, "structure_is_from": "the Materials Project"}, {"formula": "WIr3", "space_group": "P6_3/mmc", "share_of_atoms": 0.2, "formation_energy_eV_per_atom": -0.367, "structure_is_from": "the Materials Project"}, {"formula": "W2Ir3B5", "space_group": "Imm2", "share_of_atoms": 0.167, "formation_energy_eV_per_atom": -0.378, "structure_is_from": "the Materials Project"}], "energy_above_that_mixture_meV_per_atom": 64}, "notes_on_the_results": {"notes": ["Another structure of this formula, one built by analogy with a form of W₂CoB₂, in space group Immm, lies 8 meV per atom below the crystal. That structure has a formation energy of −0.321 eV per atom and 11.3 Å³ per atom, and is listed with 5 atoms in its primitive cell. On its own mesh of k-points, that structure's gap is zero in r²SCAN.", "No lower state came from starting with parallel spins.", "Its electrons could fill whole bands, but these overlap the next by at least 1.54 eV."]}, "run_times": {"relaxation_and_ground_state": ["The learned potential PET-MAD, first guess at the structure, which DFT may not use (10 atoms): 14 s on 4 vCPUs (AMD EPYC).", "Our DFT code, r²SCAN single point, 5 runs (10 atoms): from 5 s (72 k-points, spin-polarised) to 20 s (784 k-points) on 4 vCPUs (Intel Xeon), summing to 66 s.", "Our DFT code, r²SCAN relaxation (10 atoms, 320 k-points, 6 steps): 18 s on 4 vCPUs (Intel Xeon).", "Our DFT code, r²SCAN relaxation (10 atoms, 784 k-points, 4 steps): 6 s on 16 vCPUs (AMD EPYC).", "Our DFT code, r²SCAN single point with band energies (10 atoms, 384 k-points, bands at 194 k-points): 14 s on 16 vCPUs (Intel Xeon).", "Our DFT code, r²SCAN single point with density of states (10 atoms, 250 k-points, 2,000-point k-mesh for the density of states): 21 s on 4 vCPUs (Intel Xeon).", "Our DFT code, r²SCAN+SOC single point with density of states (10 atoms, 250 k-points, 2,000-point k-mesh for the density of states): 23 s on 16 vCPUs (Intel Xeon).", "Together these used 19 vCPU-minutes."]}}